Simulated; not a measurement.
{"formula": "Cs2NaGaF6", "space_group": "R-3m", "property": "Seebeck coefficient against doping and temperature", "of": {"carriers": "electrons"}, "method": {"name": "Boltzmann equation at a constant relaxation time, on r²SCAN's bands with spin–orbit coupling", "program": "The DFT code and BoltzTraP2 26.3.1", "known_error": "In our only tests with gaps over 1 eV in r²SCAN, on three oxides and TiCoSb, whose gaps reach 2.2 eV, it fell short of all 14 measured coefficients, typically by a third. Our checks add no k-points between the lines that a note describes, so a value can occasionally be off by several times what they show, above all where many bands cross near an edge, as in a supercell."}, "notes": ["Each mass is that of one parabolic band with as many electrons and the same conductivity or Seebeck coefficient.", "The values without an axis are for grains of all orientations side by side.", "While one sign of carrier conducts, the coefficient depends on how the relaxation time changes with energy, and not on its length. The second set of values has scattering in proportion to the density of states, which in doped crystals missed measurements by more, nearly always falling short, and sometimes had the wrong sign.", "The highest power factor is sought among the dopings of 10¹⁷ to 10²¹ per cm³ that give the coefficient the carriers' own sign, and leave the Fermi level within 0.5 eV of the gap.", "Doping only moves the Fermi level in the static crystal's bands, which is crude at 10²¹ per cm³. Phonon drag and polarons are left out, and whether the crystal can be so doped or so heated isn't calculated.", "The remaining notes are on the crystal's structure and ground state.", "The gap of a halide in r²SCAN is typically 25 to 35% too narrow, by our tests."], "caution": "Some of these results are doubtful; see the notes after them.", "structure": {"cell": {"a": 6.227, "c": 30.17}, "sites": [["Cs", "6c", 0, 0, 0.1278], ["Cs", "6c", 0, 0, 0.2818], ["Na", "6c", 0, 0, 0.403], ["Ga", "3a", 0, 0, 0], ["Ga", "3b", 0, 0, 0.5], ["F", "18h", 0.1411, 0.8589, 0.4621], ["F", "18h", 0.1458, 0.8542, 0.036]], "relaxed_in": "r²SCAN", "starting_structure": "a calculated one from the Materials Project"}, "values": {"net_doping_per_cm3": [1e+18, 1e+19, 1e+20, 1e+21], "seebeck_coefficient_microvolt_per_K": {"300 K": [-404, -213, -68, null], "600 K": [-494, -298, -124, null], "900 K": [-546, -350, -165, null]}, "seebeck_coefficient_with_scattering_by_density_of_states_microvolt_per_K": {"300 K": [-359, -172, -44, null], "600 K": [-446, -252, -87, null], "900 K": [-497, -301, -121, null]}, "seebeck_coefficient_by_axis_microvolt_per_K": {"a": {"300 K": [-404, -213, -69, null], "600 K": [-494, -299, -125, null], "900 K": [-548, -352, -168, null]}, "c": {"300 K": [-403, -213, -68, null], "600 K": [-492, -297, -122, null], "900 K": [-542, -345, -159, null]}}, "conductivity_over_relaxation_time_1e18_per_ohm_m_s": {"300 K": [0.056, 0.55, 5.3, null], "600 K": [0.054, 0.54, 5.2, null], "900 K": [0.052, 0.52, 5.0, null]}, "conductivity_over_relaxation_time_by_axis_1e18_per_ohm_m_s": {"a": {"300 K": [0.055, 0.55, 5.3, null], "600 K": [0.054, 0.54, 5.2, null], "900 K": [0.052, 0.52, 5.1, null]}, "c": {"300 K": [0.056, 0.56, 5.3, null], "600 K": [0.054, 0.54, 5.2, null], "900 K": [0.052, 0.52, 4.9, null]}}, "fermi_level_above_the_conduction_band_bottom_eV": {"300 K": [-0.06, 0.01, 0.15, null], "600 K": [-0.17, -0.04, 0.13, null], "900 K": [-0.3, -0.12, 0.11, null]}, "conductivity_mass_in_electron_masses": {"300 K": [0.51, 0.51, 0.53, null], "600 K": [0.52, 0.52, 0.54, null], "900 K": [0.54, 0.54, 0.56, null]}, "seebeck_mass_in_electron_masses": {"300 K": [0.5, 0.5, 0.51, null], "600 K": [0.5, 0.5, 0.51, null], "900 K": [0.5, 0.5, 0.5, null]}, "highest_power_factor_over_relaxation_time_1e10_W_per_m_K2_s": {"300 K": 2.9, "600 K": 8.0, "900 K": 14}, "doping_at_that_power_factor_per_cm3": {"300 K": 3e+19, "600 K": 8e+19, "900 K": 1e+20}, "seebeck_coefficient_at_that_power_factor_microvolt_per_K": {"300 K": -130, "600 K": -136, "900 K": -143}, "gap_of_these_bands_eV": 7.29}, "ground_state": {"method": "r²SCAN", "program": "dft", "energy_above_hull_meV_per_atom": 0, "magnetic_order": "none"}, "notes_on_the_results": {"notes": ["The bands have a gap of 7.29 eV, against a gap of 7.30 eV without spin–orbit coupling.", "Within 0.3 eV of their bottom, the conduction bands have minima at Γ (one valley).", "The sums count the calculated bands' states within 1.2 eV of the band edges, with BoltzTraP2's limit on the Fermi function's argument (fd._FD_XMAX) set to 60. For the second set, our script finds the mean squared velocity at each energy in bins of 0.005 meV, on up to eight randomly shifted k-meshes.", "BoltzTraP2 interpolated the bands from 146 k-points that symmetry leaves distinct, and misses further points near the edges by about 1 meV. The crystal's lattice planes lie up to 10.1 Å apart, so each k-point near a band edge was put on a line of 12 across the zone, at right angles to those planes. As a check, the sums were repeated with lines of half as many, and with a Fourier series that is smoother from one line to the next, each time with other random shifts. That changes the given tables of Seebeck coefficients and conductivities by 1% or less, with a coefficient's size taken as at least 86 μV/K and at most 500.", "A null Seebeck coefficient at one doping is where the Fermi level would lie over 0.5 eV beyond the gap, which wasn't calculated."]}, "run_times": {"this_property": ["r²SCAN+SOC single point with band energies, 3 runs (20 atoms, 32 k-points): from 20 s (bands at 16 k-points) to 37 s (bands at 50 k-points) on 16 vCPUs (AMD EPYC), summing to 78 s.", "r²SCAN+SOC single point with band energies (20 atoms, 32 k-points, bands at 92 k-points): 87 s on 16 vCPUs (Intel Xeon).", "BoltzTraP2, band interpolation and Boltzmann transport, 3 runs (20 atoms, 30 bands): from 45 s (146 irreducible k-points) to 53 s (106 irreducible k-points) on 4 vCPUs (AMD EPYC), summing to 2.5 min.", "BoltzTraP2, band interpolation and search for valleys (20 atoms, 30 bands, 60 irreducible k-points): 4 s on 4 vCPUs (Intel Xeon).", "Together these used 54 vCPU-minutes."]}}